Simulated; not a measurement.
{"formula": "Nb3Ir", "space_group": "Pm-3n", "property": "vacancy", "of": {"defect": "Nb vacancy", "charge": 0}, "method": {"name": "r²SCAN supercell, relaxed in a fixed cell", "program": "dft", "known_error": "In 25 pure metals the vacancy's energy was 0.3 eV from the measured one on average and up to 1.1 eV off; no alloy or metallic compound was checked, and of magnetic compounds only two oxides, whose O vacancies were 0.3 and 0.9 eV too high."}, "notes": ["It is in a supercell of 64 atoms that repeats every 10.3 Å.", "In the compound the chemical potential of Nb is at most its element's, and wherever it is lower, the vacancy costs less by as much.", "The values leave out spin–orbit coupling."], "structure": {"cell": {"a": 5.149}, "sites": [["Nb", "6c", 0.25, 0, 0.5], ["Ir", "2a", 0, 0, 0]], "relaxed_in": "r²SCAN", "starting_structure": "a measured one from the Crystallography Open Database"}, "values": {"formation_energy_with_its_atom_put_in_its_element_eV": 3.19, "the_same_with_no_atom_moved_eV": 3.46, "element_as": "bcc Nb (space group Im-3m)", "change_of_net_moment_muB": 0.0}, "ground_state": {"method": "r²SCAN", "program": "dft", "energy_above_hull_meV_per_atom": 0, "magnetic_order": "none"}, "notes_on_the_results": {"notes": ["Relaxing moves the nearest atoms: 2 Nb by 0.11 Å inwards on average; 4 Ir by 0.04 Å outwards on average.", "A learned potential (PET-OMat) gave DFT its first guess, and found no other low minimum by pushing the atoms around this vacancy."]}, "run_times": {"this_property": ["The learned potential PET-OMat, relaxations of a supercell with a vacancy (63 atoms, 1 defect position): 22 s on 16 vCPUs (Intel Xeon).", "r²SCAN relaxation in a fixed cell, 2 runs (3×3×3 k-mesh): 4.4 min (63 atoms, 6 steps) and 4.5 min (64 atoms, 3 steps) on 16 vCPUs.", "r²SCAN single point, 4 runs (63 atoms): from 45 s (3×3×3 k-mesh) to 7.1 min (128 k-points) on 16 vCPUs, summing to 15 min.", "r²SCAN single point, 2 runs (8 atoms): 6 s (6×6×6 k-mesh) and 11 s (1,024 k-points) on 4 vCPUs (AMD EPYC).", "Together these used 6.4 vCPU-hours.", "Its runs, timed or not, include those on the perfect crystal, but not any shared ones behind its element's energy."]}}